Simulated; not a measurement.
{"formula": "Ca2Mg2CuP3", "space_group": "P6_3/mmc", "property": "phonon spectrum", "method": {"name": "harmonic phonons by finite displacements in r²SCAN", "program": "The DFT code for the forces and phonopy 4.13 for the interpolation, with our own scripts for the force constants and sums", "known_error": "In our tests of r²SCAN on insulators without moments, the highest optical frequency at Γ, without any longitudinal shift, was typically 1.3% from the measured one (91 crystals) and the entropy at 298 K 1.2% (62), with nine in ten within about 6 and 4%, but one soft polar mode was 30% too low."}, "notes": ["The force constants are from frozen waves at 4 distinct wavevectors, on a superlattice that is at least 8 Å across.", "The LO–TO splitting is from Born charges and ε∞ found by perturbation theory with r²SCAN.", "The optical frequencies at Γ are without the shift of the longitudinal modes.", "On a superlattice under 10 Å across the displacements may be off by 5% or more, since it has few of the long waves on which they rest.", "The sums over the modes are given whether or not the crystal survives to each temperature, and leave out anharmonicity and thermal expansion.", "An instability between the calculated wavevectors could be missed, as could a weak one to a uniform strain.", "The Debye temperature is that of a Debye spectrum with the same mean frequency, and can lie far from the usual one, which rests on the sound waves.", "The dispersion's lines are in the reciprocal axes of the conventional cell, and run from Γ up to the wave that doubles the primitive cell. A point with * is interpolated, which is least sure for the lowest branches, and can make a real mode imaginary. At ζ = 0 the longitudinal modes have their shift for that direction. On a superlattice under 10 Å across, a low mode with * can be off by half or more, as one was in our test of HfVGe."], "structure": {"cell": {"a": 4.142, "c": 21.77}, "sites": [["Ca", "4e", 0, 0, 0.1615], ["Mg", "4f", "1/3", "2/3", 0.543], ["Cu", "2c", "1/3", "2/3", 0.25], ["P", "2d", "1/3", "2/3", 0.75], ["P", "4f", "1/3", "2/3", 0.0796]], "relaxed_in": "r²SCAN", "starting_structure": "a calculated one, made by putting other elements into a structure from the Materials Project or the Crystallography Open Database and relaxing it with the learned potential PET-OMat"}, "values": {"has_imaginary_modes": false, "highest_frequency_cm-1": 392, "optical_frequencies_at_gamma_cm-1": [56, 56, 63, 63, 79, 96, 99, 99, 118, 124, 124, 140, 140, 160, 165, 165, 172, 172, 190, 190, 191, 191, 197, 206, 213, 246, 251, 251, 251, 251, 269, 281, 283, 304, 304, 334, 348, 348, 348, 348, 354, 354, 354, 354, 364], "highest_longitudinal_frequency_at_gamma_cm-1": 392, "frequencies_at_zone_boundary_cm-1": {"A": [31, 31, 31, 31, 46, 46, 85, 85, 85, 85, 113, 113, 133, 133, 133, 133, 169, 169, 169, 169, 172, 172, 191, 191, 191, 191, 230, 230, 251, 251, 251, 251, 276, 276, 283, 283, 304, 304, 348, 348, 348, 348, 354, 354, 354, 354, 364, 364], "M": [102, 105, 109, 110, 118, 119, 131, 134, 149, 154, 154, 155, 157, 157, 159, 164, 175, 177, 180, 184, 184, 186, 204, 204, 204, 213, 224, 225, 226, 228, 242, 247, 274, 274, 284, 289, 301, 305, 328, 328, 340, 340, 354, 354, 357, 358, 364, 366], "L": [103, 103, 109, 109, 119, 119, 133, 133, 151, 151, 154, 154, 157, 157, 163, 163, 178, 178, 179, 179, 185, 185, 204, 204, 209, 209, 225, 225, 226, 226, 245, 245, 274, 274, 286, 286, 303, 303, 328, 328, 340, 340, 354, 354, 358, 358, 365, 365]}, "dispersion_cm-1": {"(ζ, 0, 0)": {"ζ = 0": [0, 0, 0, 56, 56, 63, 63, 79, 96, 99, 99, 118, 124, 124, 140, 140, 160, 165, 165, 172, 183, 190, 190, 191, 191, 197, 206, 213, 246, 251, 251, 251, 267, 269, 281, 283, 303, 304, 334, 348, 348, 348, 354, 354, 354, 354, 364, 392], "ζ = 1/4*": [82, 89, 90, 92, 96, 97, 103, 109, 119, 135, 143, 144, 150, 159, 162, 162, 168, 170, 174, 184, 186, 193, 193, 195, 200, 207, 208, 219, 226, 236, 253, 259, 262, 262, 267, 268, 285, 292, 307, 310, 344, 344, 354, 354, 363, 367, 385, 389], "ζ = 1/2": [102, 105, 109, 110, 118, 119, 131, 134, 149, 154, 154, 155, 157, 157, 159, 164, 175, 177, 180, 184, 184, 186, 204, 204, 204, 213, 224, 225, 226, 228, 242, 247, 274, 274, 284, 289, 301, 305, 328, 328, 340, 340, 354, 354, 357, 358, 364, 366]}, "(ζ, ζ, 0)": {"ζ = 0": [0, 0, 0, 56, 56, 63, 63, 79, 96, 99, 99, 118, 124, 124, 140, 140, 160, 165, 165, 172, 183, 190, 190, 191, 191, 197, 206, 213, 246, 251, 251, 251, 267, 269, 281, 283, 303, 304, 334, 348, 348, 348, 354, 354, 354, 354, 364, 392], "ζ = 1/3*": [102, 102, 125, 126, 128, 128, 152, 160, 160, 163, 163, 163, 163, 167, 167, 170, 173, 174, 182, 182, 185, 185, 203, 203, 207, 207, 223, 223, 225, 225, 244, 245, 286, 286, 295, 296, 298, 298, 298, 298, 348, 348, 349, 349, 354, 354, 367, 368], "ζ = 1/2": [102, 105, 109, 110, 118, 119, 131, 134, 149, 154, 154, 155, 157, 157, 159, 164, 175, 177, 180, 184, 184, 186, 204, 204, 204, 213, 224, 225, 226, 228, 242, 247, 274, 274, 284, 289, 301, 305, 328, 328, 340, 340, 354, 354, 357, 358, 364, 366]}, "(0, 0, ζ)": {"ζ = 0": [0, 0, 0, 56, 56, 63, 63, 79, 96, 99, 99, 118, 124, 124, 140, 140, 160, 165, 165, 172, 172, 190, 190, 191, 191, 197, 206, 246, 251, 251, 251, 251, 269, 281, 283, 283, 303, 304, 348, 348, 348, 348, 354, 354, 354, 354, 364, 364], "ζ = 1/4*": [15, 15, 23, 45, 45, 66, 73, 73, 95, 95, 104, 117, 127, 127, 138, 138, 163, 166, 166, 171, 171, 186, 190, 190, 191, 191, 217, 241, 251, 251, 251, 251, 272, 280, 283, 283, 304, 304, 348, 348, 348, 348, 354, 354, 354, 354, 364, 364], "ζ = 1/2": [31, 31, 31, 31, 46, 46, 85, 85, 85, 85, 113, 113, 133, 133, 133, 133, 169, 169, 169, 169, 172, 172, 191, 191, 191, 191, 230, 230, 251, 251, 251, 251, 276, 276, 283, 283, 304, 304, 348, 348, 348, 348, 354, 354, 354, 354, 364, 364]}}, "density_of_states": {"bin_width_cm-1": 20, "percent_of_modes": [0, 0, 0, 1, 4, 7, 6, 10, 10, 9, 9, 7, 3, 6, 5, 4, 1, 11, 4, 2]}, "mean_frequency_cm-1": 219, "mean_frequency_by_element_cm-1": {"Ca": 173, "Mg": 266, "Cu": 130, "P": 249}, "debye_temperature_of_the_mean_frequency_K": 421, "widest_gap_cm-1": 0, "zero_point_energy_meV_per_atom": 40.8, "vibrational_free_energy_meV_per_atom": {"50 K": 41, "100 K": 39, "200 K": 25, "298 K": 2, "600 K": -111, "1000 K": -319}, "vibrational_entropy_J_per_K_mol_atoms": {"50 K": 1.5, "100 K": 6.9, "200 K": 18.4, "298 K": 26.9, "600 K": 43.4, "1000 K": 55.9}, "isochoric_heat_capacity_J_per_K_mol_atoms": {"50 K": 4.1, "100 K": 12.3, "200 K": 20.1, "298 K": 22.5, "600 K": 24.3, "1000 K": 24.7}, "isochoric_specific_heat_at_298_K_J_per_g_K": 0.631, "mean_on_site_force_constant_N_per_m": {"Ca": 75, "Mg": 113, "Cu": 71, "P": 124}, "rms_displacement_along_one_axis_at_298_K_Å": {"Ca": 0.091, "Mg": 0.089, "Cu": 0.096, "P": 0.082}, "rms_displacement_along_one_axis_at_0_K_Å": {"Ca": 0.051, "Mg": 0.055, "Cu": 0.047, "P": 0.05}, "rms_displacement_by_axis_at_298_K_Å": {"Ca": {"c": 0.088, "perpendicular to c": 0.092}, "Mg": {"c": 0.091, "perpendicular to c": 0.088}, "Cu": {"c": 0.103, "perpendicular to c": 0.092}, "P": {"c": 0.088, "perpendicular to c": 0.079}}}, "ground_state": {"method": "r²SCAN", "program": "dft", "energy_above_hull_meV_per_atom": 15, "magnetic_order": "none"}, "notes_on_the_results": {"notes": ["The zone's boundary is listed only where a wave doubles the cell. The softest mode there has 32% of its kinetic energy on P, 28% on Ca, 24% on Cu and 16% on Mg, and moves the atoms mostly perpendicular to c.", "The spectrum has no gap wider than 6 cm⁻¹.", "The remaining notes are on the crystal's structure and ground state.", "At its size, the gap in r²SCAN is typically 20 to 40% too narrow, by our tests, and can be under half the real one."]}, "run_times": {"this_property": ["r²SCAN single point (16 atoms, 200 k-points): 20 s on 4 vCPUs (AMD EPYC).", "r²SCAN single point, 30 runs: from 16 s (16 atoms, 200 k-points) to 56 s (32 atoms, 100 k-points) on 16 vCPUs (AMD EPYC), summing to 19 min.", "r²SCAN DFPT permittivity and Born charges with their ground state (16 atoms, 98 k-points, 588-point k-mesh for the density and further k-points of its own for the field's response): 96 s on 16 vCPUs (AMD EPYC).", "phonopy, phonon spectrum and thermal properties from given force constants (16 atoms): 4 s on 4 vCPUs (AMD EPYC).", "phonopy, phonon density of states from given force constants (16 atoms): 3 s on 4 vCPUs (AMD EPYC).", "phonopy, phonon dispersion from given force constants (16 atoms): 2 s on 4 vCPUs (AMD EPYC).", "Together these used 5.5 vCPU-hours."]}}